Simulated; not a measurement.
{"formula": "MgCdZn2Te4", "space_group": "I-42m", "property": "point defect", "of": {"defect": "Mg vacancy"}, "method": {"name": "HSE06 supercell at one k-point, with the atoms held where r²SCAN+rVV10 left them after a search in PBEsol, and corrected for its size", "program": "VASP 6.6.1, with our DFT code for the band gap and the permittivities, and pydefect 0.10.1 for the correction", "known_error": "This sort of defect wasn't checked systematically, but donors' levels deeper than 0.1 eV were 0.3 eV from measured ones on average, and anion vacancies' 0.5 eV; it binds localised holes less deeply than our study in r²SCAN, by up to 2 eV in the widest gaps."}, "notes": ["Charges from +4 to −2 were calculated, in a supercell of 48 atoms whose images lie 11.7 Å apart. There, at one mean-value k-point, away from Γ, VASP relaxed 33 defect structures with PBEsol, and then, with r²SCAN+rVV10, the best at each charge that the defect held. A relaxation stops, often at its first step in the second functional, once it is predicted to gain under 4 meV more in the first or 8 meV in the second, and that gain is counted. One that runs out of steps may have up to 50 meV left. The size correction (after Kumagai and Oba) uses a static permittivity of 9.5 to 9.6 by axis.", "The remaining notes are on the crystal's structure and ground state.", "The gap in r²SCAN+rVV10 is typically 20 to 30% too narrow, by our tests.", "With spin–orbit coupling a gap in r²SCAN+rVV10 is usually too narrow, so it needn't be nearer the real one than the gap without."], "caution": "Some of these results are doubtful; see the notes after them.", "structure": {"cell": {"a": 6.249, "c": 12.684}, "sites": [["Mg", "2a", 0, 0, 0], ["Cd", "2b", 0, 0, 0.5], ["Zn", "4d", 0, 0.5, 0.25], ["Te", "8i", 0.2469, 0.2469, 0.134]], "relaxed_in": "r²SCAN+rVV10", "starting_structure": "a calculated one from the Alexandria database"}, "values": {"host_band_gap_eV": 2.24, "stable_charges": [2, 0, -2], "further_charges_may_be_stable": true, "transition_levels": [{"charges": "+2/0", "above_valence_band_eV": 0.22, "below_conduction_band_eV": 2.02}, {"charges": "0/-2", "above_valence_band_eV": 0.71, "below_conduction_band_eV": 1.53}]}, "ground_state": {"method": "r²SCAN+rVV10", "program": "our DFT code", "energy_above_hull_meV_per_atom": 17, "magnetic_order": "none"}, "notes_on_the_results": {"notes": ["VASP then ran HSE06 on six of the defect's structures and on the perfect cell, with the atoms held. Those are the states that were stable in r²SCAN or might become so, and the hybrid hasn't tested any other charge. The valence-band top is the perfect cell's highest level, moved by r²SCAN's step from its k-point to the true top, and the gap of 2.2 eV is HSE06's by our DFT code. These values leave out spin–orbit coupling, which narrows the ground state's gap by 0.27 eV.", "As the Fermi level rises through the gap, the defect's charge goes from +2 to 0, then −2. (+2/0) lies 0.22 eV above the valence-band top and 2.02 eV below the conduction-band bottom. It takes more than one electron at once, and there the charge +1 lies at most 0.22 eV higher (which is what a free hole adds to the charge of 0), so the size of any negative U isn't known. (0/−2) lies 0.71 eV above the valence-band top and 1.53 eV below the conduction-band bottom. It takes more than one electron at once, but there the charge −1 lies 0.03 eV higher, so near that a negative U isn't shown.", "Counting from the valence-band top, the study from r²SCAN+rVV10's energies, in the same gap, has (+2/0) at 0.07 eV; (0/−1) unsettled at 0.34 eV; (−1/−2) at 0.84 eV. That study's energy at a charge of −1 isn't plain r²SCAN's, whose self-interaction tends to spread a carrier. The trapped hole's energy is taken from its orbital, as calculated in the same structure without that carrier.", "At a charge of −2, its 4 nearest Te (at first 2.77 Å away) move about 0.25 Å inwards. At a charge of 0, its 4 nearest Te (at first 2.77 Å away) move by 0.2 to 0.6 Å inwards, and two Te have formed a bond of 2.89 Å. At a charge of +2, one Te atom nearby moves 3.3 Å, into the empty site, and then has 3 Te at 2.86 to 3.03 Å.", "With self-interaction taken out, the study in r²SCAN traps a hole 0.84 eV from the valence-band top, at a charge of −1. Methods can differ by half an eV or more on such a carrier, even on one structure.", "At a charge of 0 or above, the vacancy's holes can bond the anions around it in many ways. So further starting structures brought those anions together, or moved one towards the empty site. The most promising new structures, if any, were also relaxed in r²SCAN+rVV10, and count where it finds them clearly lower. A still lower one isn't ruled out. That near the valence-band top, and at so high a charge, (+2/0) may not lie in the gap at all, given the error of the correction for the cell's size.", "These further numbers aren't settled. Another state at a charge of −1 isn't counted, since a carrier has a wide orbital, which in so small a cell gains too much by exchange with itself. If it is counted, then by HSE06's own states, at +3, +2, 0, −1 and −2, (0/−1) lies 0.66 eV above the valence-band top, and (−1/−2) lies 0.77 eV above the valence-band top. The energy of so spread a hole depends on the cell. At its one k-point, the perfect crystal's highest filled level lies 0.30 eV below the valence-band top, and the hole gains up to 0.09 eV by exchange with itself.", "At a charge of +2 it has in effect become Te on Mg's site beside a vacancy of Te. No barrier to that change was calculated, so a plain vacancy may persist, with other levels. Only the nearest neighbours are listed, so longer bonds may be left out."]}, "run_times": {"this_property": ["Our DFT code, r²SCAN single point, 2 runs (8 atoms): 4 s (36 k-points) and 11 s (147 k-points) on 4 vCPUs.", "Our DFT code, r²SCAN single point with band energies, 2 runs (8 atoms, 36 k-points): 6 s (bands at 17 k-points) and 15 s (bands at 39 k-points) on 4 vCPUs (AMD EPYC).", "Our DFT code, HSE06 single point with band energies (8 atoms, 75 k-points, bands at 3 k-points): 95 s on 16 vCPUs (AMD EPYC).", "Our DFT code, r²SCAN single point with band energies (8 atoms, 75 k-points, bands at 4 k-points): 10 s on 4 vCPUs (AMD EPYC).", "Our DFT code, r²SCAN DFPT Γ-point phonons, permittivity and Born charges with their ground state (8 atoms, 75 k-points, 6×6×6 k-mesh for the density and further k-points of its own for the field's response): 44 s on 16 vCPUs (AMD EPYC).", "pydefect, finite-size charge corrections, 42 runs: 2 to 6 s each on 4 vCPUs (AMD EPYC), summing to 1.9 min.", "Its runs, timed or not, include those on the perfect crystal, and the semilocal search for the defect's structures."]}}